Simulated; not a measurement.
{"step": "CH3CH2CH3* → CH3CHCH3* + H*", "face": "NiSi(111)", "about": "Part of a network of reactions for the thermal atomic layer deposition of NiSi on itself. The slab was cut from the crystal at rev-vdW-DF2's lattice (a = 5.156, b = 3.364, c = 5.600 Å), and is 8.2 Å thick, with its lowest 57% of atoms held and Ni and Si outermost. In rev-vdW-DF2 it had the lowest surface energy, by only 1 to 3%, of 39 endings of 9 low-index faces that aren't polar, each in its smallest cell, at chemical potentials midway between those of the film's equilibria with its two neighbouring solids. In rev-vdW-DF2's tests of this slab with Cl, CO and an adatom, a finer k-mesh than the energies' moved an energy of adsorption by up to 0.01 eV (0.8%), a wider cell (where the site was the same) by 0.009 eV (0.7%), and more held layers by 0.03 eV (2.3%), where the percentages are of those energies' mean size.", "method": "Plane-wave PAW DFT in our DFT code. rev-vdW-DF2 made the structures and vibrations, from starts that learned potentials proposed, and r²SCAN+rVV10, optB88-vdW and RPBE are single points on those structures. optB88-vdW is close kin to rev-vdW-DF2, so their agreement shows little, and RPBE has no dispersion, so it binds large fragments too weakly. A star marks what is adsorbed. Each fragment is alone in its cell on a clean face, where a film that grows is crowded and rough. Energies are electronic, with no zero-point energy unless they say so. The slab is Ni42Si48, with its lowest 51 atoms held, in a cell of 1.16 nm² by 25 Å, with a dipole correction. Its k-mesh is 2×2 shifted for structures and 3×3 shifted for energies, which are extrapolated from a Gaussian smearing of 0.2 eV. Each energy had a search for lower electronic states. rev-vdW-DF2's also tested for a magnet, and the other methods have spin only where it found one. Wavenumbers are with the slab held still, so by the reduced mass the stretch of a bond to one of its atoms is too low, by up to about half where that atom is much the lighter. Reactants and products are each at their lowest found, and apart, from runs that aren't among those timed here. Free molecules and solids were relaxed in rev-vdW-DF2 too, in cells and meshes of their own, and each method has one cutoff for them and the slab. Atoms count as bonded within 1.22 times the sum of their covalent radii plus 0.1 Å, and hollows of different stacking aren't told apart.", "search": "The learned potential PET-MAD began 18 scans and 40 guesses with the bonds half made, and refined the lowest, which it also tried at 24 other places. Another learned potential climbed from 32 copies of the lowest tops. DFT tried 3 of the lowest paths, and a lower one may exist. Moves between sites and conformers are taken to be faster than the step. One calculator jumped between all these structures, which is the likely cause of any warning on its trajectory's energy.", "known_errors": ["Against 15 barriers of small molecules on Ru, Rh, Ir and NiAl, derived from measurements (three are those of functionals that match molecular beams, one of them RPBE), the mean absolute error was 0.41 eV (46% of the mean size) in rev-vdW-DF2, 0.50 (55%) in r²SCAN+rVV10, 0.35 (39%) in optB88-vdW and 0.16 (18%) in RPBE. On average rev-vdW-DF2 put the 7 from the gas 0.56 eV (77%) too low, the 5 splittings on the surface 0.29 eV (31%) too low and the 3 recombinations 0.28 eV (22%) too high. In rev-vdW-DF2, 29 differences between them of over 0.2 eV (0.87 on average) were 58% off, and 86% had the right sign. So rev-vdW-DF2 missed our pass mark (0.2 eV and 25%, with differences under 50% off and 85% right in sign). RPBE met it. Trends between faces are barely tested. No measured case had a halogen, a precursor or a large ligand, or was on Mo or a silicide.", "A random 162 steps were searched again on PET-MAD alone, about three times as hard and from another seed. In rev-vdW-DF2 its top was over 0.1 eV lower (about 14% of a typical barrier) in 24, and that much higher in 11. Only 10 of the lower ones were converged saddles that lead to the products, and those were at most 0.5 eV lower.", "As a test of the program alone, VASP made r²SCAN+rVV10 single points on the same structures for 1099 steps of smaller fragments without spin. Its barriers differed from our DFT code's by a mean 0.004 eV (0.6% of their mean size), and by at most 0.03."], "outcome": "The top is a saddle that was converged on DFT's forces, with a negative curvature along its mode. DFT relaxations from its two sides gave the structures before and after it. Those could stop at 0.05 eV/Å, so either may be a shelf and no true minimum.", "top_above_the_reactants_eV": {"rev-vdW-DF2": 1.11, "r²SCAN+rVV10": 1.01, "optB88-vdW": 1.23, "RPBE": 1.36, "range": "0.35 eV, 30% of their mean size (0.22 eV without RPBE)"}, "top_above_the_free_molecule_eV": {"rev-vdW-DF2": 0.77, "r²SCAN+rVV10": 0.65, "optB88-vdW": 0.82, "RPBE": 1.54, "range": "0.89 eV, 94% of their mean size (0.17 eV without RPBE)", "signs": "agree"}, "reaction_energy_eV": {"rev-vdW-DF2": -0.88, "r²SCAN+rVV10": -1.09, "optB88-vdW": -0.86, "RPBE": -0.62, "range": "0.47 eV, 54% of their mean size (0.23 eV without RPBE)", "signs": "agree"}, "rates": {"about": "By transition-state theory, at kT/h over the highest in free energy of the top and the two sides, with no tunnelling, diffusion or count of equivalent paths. Where two fragments meet, a constant is per site, and is to be multiplied by both coverages. The adsorbate's atoms vibrate harmonically on a rigid slab, with imaginary modes and those under 50 cm⁻¹ raised to that, which understates the entropy of what is loosely bound.", "°C": [200, 300, 400], "forward": {"rev-vdW-DF2_zero_point_change_to_the_top_eV": -0.15, "rev-vdW-DF2_prefactor_over_the_top_at_300_°C_per_s": "5.0e+11", "log10_rate_constant_per_s": {"rev-vdW-DF2": [1.5, 3.3, 4.6], "r²SCAN+rVV10": [2.5, 4.1, 5.3], "optB88-vdW": [0.1, 2.2, 3.6], "RPBE": [-1.3, 1.0, 2.7], "range": [3.8, 3.1, 2.6], "range_without_RPBE": [2.4, 1.9, 1.7]}}, "backward": {"rev-vdW-DF2_zero_point_change_to_the_top_eV": -0.07, "rev-vdW-DF2_prefactor_over_the_top_at_300_°C_per_s": "2.1e+13", "log10_rate_constant_per_s": {"rev-vdW-DF2": [-7.2, -3.6, -1.0], "r²SCAN+rVV10": [-8.4, -4.6, -1.9], "optB88-vdW": [-8.3, -4.5, -1.8], "RPBE": [-7.2, -3.5, -1.0], "range": [1.2, 1.1, 0.9], "range_without_RPBE": [1.2, 1.0, 0.9]}}, "from_the_gas": {"about": "Of an ideal gas that is trapped at every collision, and then either leaves or takes this step, on 15 sites a nm².", "collisions_per_site_and_s_at_10_Pa": [12000.0, 11000.0, 10000.0], "log10_chance_per_collision": {"rev-vdW-DF2": [-10.3, -9.0, -8.0], "r²SCAN+rVV10": [-9.1, -8.0, -7.1], "optB88-vdW": [-10.8, -9.4, -8.3], "RPBE": [-18.6, -15.8, -13.8], "range": [9.5, 7.8, 6.7], "range_without_RPBE": [1.7, 1.4, 1.2]}}}, "in_rev-vdW-DF2": {"apart": {"CH3CH2CH3*": "no bond to the slab", "CH3CHCH3*": "C to 1 Si", "H*": "H to 1 Si"}, "along_the_path": {"before": {"eV_against_the_top_on_the_structures_mesh": -1.11, "parting_C5–H6_Å": 1.11, "bonded": "no bond to the slab"}, "top": {"eV_against_the_top_on_the_structures_mesh": 0.0, "parting_C5–H6_Å": 1.51, "bonded": "C to 1 Si; H to 1 Si"}, "after": {"eV_against_the_top_on_the_structures_mesh": -1.19, "parting_C5–H6_Å": 2.48, "bonded": "C to 1 Si; H to 1 Ni"}}, "at_the_top": {"bonds_to_the_slab_Å": {"C5–Si(s)": [2.24], "H6–Si(s)": [1.66]}, "own_bonds_Å": {"C1–C5": 1.52, "C5–C8": 1.52}, "bader_charge_e": -0.33, "bader_charges_e": {"C1": 0.02, "C5": -0.26, "C8": 0.02}, "work_function_eV": {"clean": 4.92, "with_it": 4.29}, "largest_move_of_a_slab_atom_Å": 0.09, "wavenumbers_cm-1": "1173i 44 65 81 173 198 207 219 361 390 776 848 900 932 941 1085 1096 1161 1259 1348 1368 1421 1422 1434 1440 1593 2904 2923 2928 2978 2993 3009 3011", "structure_Å": "C1 0.00 0.00 2.90; H2 0.51 -0.96 3.08; H3 -0.24 0.44 3.88; H4 -0.94 -0.21 2.38; C5 0.88 0.97 2.13; H6 1.26 -0.12 1.15; H7 0.31 1.89 1.92; C8 2.21 1.28 2.81; H9 2.03 1.55 3.86; H10 2.74 2.11 2.32; H11 2.87 0.40 2.79; Si(s) 1.20 0.99 -0.08"}}, "notes": ["In RPBE the reactant lies above the free molecule at this structure, so that method's rates here mean little.", "No barrier was sought between the gas and its adsorbed state."], "run_times": ["a search for a fragment's poses with the learned potential PET-MAD (101 atoms): 492 s on 16 vCPUs (AMD EPYC).", "a search for a step's saddles with the learned potential PET-MAD (101 atoms): 772 s on 16 vCPUs (AMD EPYC).", "rev-vdW-DF2 search for a saddle and its ends in our DFT code, with the learned potential PET-MAD choosing the steps (101 atoms): 820 s on 16 vCPUs (AMD EPYC).", "rev-vdW-DF2 relaxation of a slab in our DFT code (90 atoms): 40 s on 16 vCPUs (AMD EPYC).", "rev-vdW-DF2 single point on a slab in our DFT code, with a search for lower electronic states, 3 runs (90 to 101 atoms): 27 to 1,077 s each on 16 vCPUs (AMD EPYC, Intel Xeon).", "r²SCAN+rVV10 single point on a slab in our DFT code, with a search for lower electronic states, 2 runs (90 to 101 atoms): 126 to 290 s each on 16 vCPUs (AMD EPYC, Intel Xeon).", "optB88-vdW single point on a slab in our DFT code, with a search for lower electronic states, 2 runs (90 to 101 atoms): 44 to 126 s each on 16 vCPUs (AMD EPYC, Intel Xeon).", "RPBE single point on a slab in our DFT code, with a search for lower electronic states, 2 runs (90 to 101 atoms): 29 to 45 s each on 16 vCPUs (AMD EPYC).", "searches for saddles and their ends with a learned potential, and not DFT (101 atoms): 29 s on one shared H100.", "rev-vdW-DF2 force constants of an adsorbate by finite differences in our DFT code, 2 runs (101 atoms): 521 to 535 s each on 16 vCPUs (AMD EPYC)."]}